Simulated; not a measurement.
{"formula": "NaTlCaBr4", "space_group": "Imma", "property": "orbital make-up of the electronic states", "method": {"name": "r²SCAN+rVV10, with Löwdin's projections of the states", "program": "our DFT code", "known_error": "In our tests on 61 crystals, our DFT code and VASP agreed within 0.05 eV on a centre and 1 point on a share nine times in ten, but another choice of orbitals often changes a share by 10 to 60% of itself, and typically moves a centre by 0.1 eV, or by 0.3 for an early metal's d and 0.7 for a metal's p."}, "notes": ["Our DFT code projects the states on free atoms' orbitals, made orthogonal by Löwdin's method, and our own script averages over energy, so counts and shares are approximate.", "A shell's centre is the mean energy of the middle 80% of its filled states, over all its element's atoms, and its marks are the means around their 10% and 90% points. Its count includes its share of the bonds, so a formally empty shell has one too.", "Energies are from the valence-band top, and states are counted down to −17 eV. A shell may have gaps between its marks, so its centre is a mean and needn't be a level. Weight in a distant band can pull a mark far out, and the centre too.", "The shares of the highest filled and the lowest empty state are means over any states that are degenerate with them. Those within 0.3 eV can differ, since a flatter band nearby can outweigh that state.", "The rest of the states lies in shells that aren't named, such as most elements' outer s, or in no orbital, as between the atoms. At the lowest empty state it is so large that the named shells are a poor description. Most metals' empty p shells aren't projected on, so their neighbours' counts and shares take in part of that weight.", "The empty d shell of Ca is projected on for the shares, and not for the counts.", "The d shell of Ca is wide enough to take in part of the neighbours' states, so its weight in the filled states can be too high.", "These states are calculated without spin–orbit coupling, which would split Br 4p and Tl 6p.", "The remaining notes are on the crystal's structure and ground state.", "Without spin–orbit coupling, the gap in r²SCAN+rVV10 of a halide of Tl or Pb is typically about 10% too narrow.", "With spin–orbit coupling a gap in r²SCAN+rVV10 is usually too narrow, so it needn't be nearer the real one than the gap without."], "caution": "The crystal's structure or ground state is in some doubt; see the notes after the results.", "structure": {"cell": {"a": 8.833, "b": 10.134, "c": 10.429}, "sites": [["Na", "4a", 0, 0, 0], ["Tl", "4e", 0, 0.25, 0.6934], ["Ca", "4c", 0.25, 0.25, 0.25], ["Br", "8h", 0, 0.0637, 0.2718], ["Br", "8i", 0.2067, 0.25, -0.0216]], "relaxed_in": "r²SCAN+rVV10", "starting_structure": "a calculated one from the Alexandria database"}, "values": {"filled_shells": {"Tl 6s": {"electrons_per_atom": 2.0, "centre_eV": -3.31, "lower_mark_eV": -4.6, "upper_mark_eV": -0.2}, "Tl 6p": {"electrons_per_atom": 0.8, "centre_eV": null, "lower_mark_eV": null, "upper_mark_eV": -1.3}, "Br 4p": {"electrons_per_atom": 5.6, "centre_eV": -1.79, "lower_mark_eV": -2.8, "upper_mark_eV": -0.9}}, "shares_within_0.3_eV_of_the_valence_band_top_percent": {"Br 4p": 70, "Tl 6s": 25, "Ca 3d": 2, "Tl 6p": 1, "the rest": 2}, "shares_within_0.3_eV_of_the_conduction_band_bottom_percent": {"Tl 6p": 61, "Ca 3d": 9, "Br 4p": 5, "the rest": 23}, "shares_of_the_highest_filled_state_percent": {"Br 4p": 70, "Tl 6s": 26, "Ca 3d": 2, "Tl 6p": 1, "the rest": 1}, "shares_of_the_lowest_empty_state_percent": {"Tl 6p": 45, "Ca 3d": 11, "Br 4p": 2, "Tl 6s": 1, "the rest": 41}}, "ground_state": {"method": "r²SCAN+rVV10", "program": "our DFT code", "energy_above_hull_meV_per_atom": 61, "magnetic_order": "none"}, "notes_on_the_results": {"notes": ["Part of Tl 6p lies far down, among the s bands, which pull its lower mark down to −13.9 eV, and can pull its centre too, which comes out at −4.23 eV, so neither is given as a value.", "The remaining notes are on the crystal's structure and ground state.", "The crystal's relaxation moved far from the starting structure."]}, "run_times": {"this_property": ["Our DFT code, r²SCAN+rVV10 single point with density of states, 2 runs (14 atoms, 4×4×4 k-mesh, 9×9×9 k-mesh for the density of states): 46 to 48 s each on 16 vCPUs (Intel Xeon).", "Of these, the runs added for the analysis of the shells (methods run: r²SCAN+rVV10) used 13 vCPU-minutes.", "Of these, the runs added for the analysis of the band edges (methods run: r²SCAN+rVV10) used 12 vCPU-minutes.", "A calculation may also rest on runs that weren't added for it."]}}